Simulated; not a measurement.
{"formula": "ScInSe2", "space_group": "R3m", "property": "point defect", "of": {"defect": "Ni on Sc's site"}, "method": {"name": "HSE06 supercell at one k-point, with the atoms held where r²SCAN+rVV10 left them after a search in PBEsol, and corrected for its size", "program": "VASP 6.6.1, with our DFT code for the band gap and the permittivities, and pydefect 0.10.1 for the correction", "known_error": "Twelve levels of V to Ni in five semiconductors, none an oxide or halide, lay 0.2 eV too near the valence band on average and up to 0.75; those tests had no host whose gap r²SCAN closes."}, "notes": ["VASP then ran HSE06 on four of the defect's structures and on the perfect cell, with the atoms held. Those are the states that were stable in r²SCAN or might become so, with any other spin that lay lowest in PBEsol but that neither of the two could hold, and the hybrid hasn't tested any other charge. The valence-band top is the perfect cell's highest level, moved by r²SCAN's step from its k-point to the true top, and the gap of 0.4 eV is HSE06's by our DFT code.", "Where Ni has a partly filled d or f shell, its levels are less sure, since its structures and spins come from semilocal functionals, and a hybrid too can misplace such a shell.", "Only the nearest neighbours are listed, so longer bonds may be left out."], "caution": "Some of these results are doubtful; see the notes after them.", "values": {"host_band_gap_eV": 0.4, "stable_charges": [0, -1], "further_charges_may_be_stable": true, "transition_levels": [{"charges": "0/-1", "above_valence_band_eV": null, "below_conduction_band_eV": null}]}, "structure": {"cell": {"a": 3.869, "c": 23.192}, "sites": [["Sc", "3a", 0, 0, 0], ["In", "3a", 0, 0, 0.168], ["Se", "3a", 0, 0, 0.3999], ["Se", "3a", 0, 0, 0.6007]], "relaxed_in": "r²SCAN+rVV10", "starting_structure": "a calculated one from the Alexandria database"}, "ground_state": {"method": "r²SCAN+rVV10", "program": "our DFT code", "energy_above_hull_meV_per_atom": 46, "magnetic_order": "none"}, "notes_on_the_results": {"notes": ["Charges from +1 to −3 were calculated, in a supercell of 48 atoms whose images lie 11.2 Å apart. There, at one mean-value k-point, away from Γ, VASP relaxed 29 defect structures with PBEsol, and then, with r²SCAN+rVV10, the best at each charge that the defect held. A relaxation stops, often at its first step in the second functional, once it is predicted to gain under 4 meV more in the first or 8 meV in the second, and that gain is counted. One that runs out of steps may have up to 50 meV left. The size correction (after Kumagai and Oba) uses a static permittivity of 31 to 83 by axis. That permittivity may not be converged.", "As the Fermi level rises through the gap, the defect's charge goes from 0 to −1. (0/−1) isn't settled: at a charge of 0, a further hole may well be held like the one before it, but this method can't show by how much. It isn't known whether the defect can turn positive.", "Counting from the valence-band top, the study from r²SCAN+rVV10's energies, in the same gap, has (0/−1) not settled; (−1/−3) at 0.29 eV.", "At a charge of −1, with two unpaired electrons and 83% of the atoms' spin on one Ni, it has 6 Se at 2.60 to 2.68 Å, where Sc had 6 Se at 2.71 Å.", "In HSE06 some of the charge is in a band at a charge of 0, so that state is left out.", "These further numbers aren't settled. A state at a charge of 0 isn't counted, since some of the charge is in a band. If it is counted, then by HSE06's own states, at 0, −1, −2 and −3, (0/−1) lies 0.59 eV inside the valence band. The energy of so spread a hole depends on the cell. At its one k-point, the perfect crystal's highest filled level lies 0.78 eV below the valence-band top, and the hole gains up to 0.11 eV by exchange with itself.", "The remaining notes are on the crystal's structure and ground state.", "Another structure of this formula, one built by analogy with a form of TlScSe₂, in space group R-3m, lies 10 meV per atom below the crystal.", "In r²SCAN+rVV10, a gap as narrow as this crystal's is often half the real one, or less."]}, "run_times": {"this_property": ["Our DFT code, r²SCAN single point, 3 runs (4 atoms): from 7 s (100 k-points) to 36 s (2,646 k-points) on 4 vCPUs (AMD EPYC), summing to 52 s.", "Our DFT code, r²SCAN single point with band energies, 3 runs (4 atoms, 256 k-points): from 11 s (bands at 19 k-points) to 20 s (bands at 151 k-points) on 4 vCPUs (AMD EPYC), summing to 43 s.", "Our DFT code, HSE06 single point with band energies (4 atoms, 196 k-points, bands at 2 k-points): 53 s on 16 vCPUs (AMD EPYC).", "Our DFT code, r²SCAN single point with band energies (4 atoms, 256 k-points, bands at 4 k-points): 7 s on 4 vCPUs (AMD EPYC).", "Our DFT code, r²SCAN DFPT Γ-point phonons, permittivity and Born charges with their ground state (4 atoms, 256 k-points, 500-point k-mesh for the density and further k-points of its own for the field's response): 35 s on 16 vCPUs (AMD EPYC).", "Our DFT code, r²SCAN DFPT Γ-point phonons with their ground state (4 atoms, 1,323 k-points): 27 s on 16 vCPUs (AMD EPYC).", "pydefect, finite-size charge corrections, 31 runs: 2 to 4 s each on 4 vCPUs, summing to 71 s.", "Its runs, timed or not, include those on the perfect crystal, and the semilocal search for the defect's structures."]}}